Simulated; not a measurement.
{"material": "amorphous SiO₂/largely crystalline HfO₂ with an oxide layer of 75% Mo and 25% Te", "family": "dipole layers between amorphous silica and largely crystalline hafnia", "design": {"dopant": "Te", "codopant": "Mo", "share": 75}, "added_cations_1e14_per_cm2": {"Mo": 5.44, "Te": 1.81}, "method": "Learned potentials made this structure. NEP89 quenched the two films, and PET-MAD relaxed them, and then, with every mass set to 25 u, melted the middle of the stack at 5000 K, held it at 3200 K for 4.5 ps, cooled it to 1400 K in 9 ps and then to 100 K, and relaxed it. r²SCAN at 500 eV (PAW, Γ point, dipole correction) then relaxed it for up to 12 steps, towards 0.12 eV/Å. Atoms tagged 0 stayed where the potentials put them, and those tagged 2 moved as one body. The undoped stacks' and crystalline oxides' values were calculated beforehand in the DFT code, with the same PAW files. A threshold shift is the vacuum step of a blank, which is the same stack with a layer of HfO₂, less this stack's.", "check_against_measurements": "This method missed its check: for six elements, differences between mean shifts were 0.32 V off, where 0.25 was allowed and predicting no change gives 0.44. That supports a large change's direction, and not its size. The other quantities are unchecked. No measured shift was compared for Mo. No measured shift was compared for Te.", "limits": "There is no silicon channel, gate metal or fixed charge, and the layer was put at the interface by hand. The potentials have no explicit long-range electrostatics. PET-MAD's energies favour large dipoles more than r²SCAN's do, so it probably exaggerates differences between layers. The slab's free faces can set its gap. The melt's height is fixed by an assumed volume for each oxide, which the added thickness mostly repeats.", "note": "This is one small glass. Its step scatters from glass to glass by 0.6 to 1.2 V, depending on the layer, so only the mean of many is a prediction. A state's shares are as the DFT code divides it among the atoms, and another division would give other shares.", "zero_of_the_shifts": "The blank only adds HfO₂ to HfO₂, which should shift nothing, yet its vacuum step lies 0.26 ± 0.05 V from that of the stack with no layer, for an unknown cause. So the zero of these shifts is unsure by about that much, and those from the blank were mostly more negative than the measured ones.", "threshold_shift_of_all_cells_V": {"mean": -0.479, "standard_error": 0.072, "cells": 123, "mean_from_the_stack_with_no_layer": -0.195}, "r2SCAN": {"vacuum_step_hafnia_less_silica_eV": -0.738, "slab_gap_eV": 2.725, "highest_filled_state_shares": {"O": 0.93, "Si": 0.0, "Hf": 0.05, "Mo": 0.01, "Te": 0.01}, "lowest_empty_state_shares": {"O": 0.42, "Si": 0.02, "Hf": 0.0, "Mo": 0.53, "Te": 0.02}, "threshold_shift_V": -0.407, "largest_force_left_eV_per_angstrom": 0.107, "dopants": {"Mo": {"effective_coordination_number": 3.98, "oxygen_bond_angstrom": 1.79, "share_of_its_oxygens_on_Si": 0.31, "share_of_its_oxygens_on_Hf": 0.31}, "Te": {"effective_coordination_number": 3.21, "oxygen_bond_angstrom": 1.937, "share_of_its_oxygens_on_Si": 0.29, "share_of_its_oxygens_on_Hf": 0.29}}, "Si_O_Si_bridges": 42, "oxygens_on_one_Si": 12, "O_O_bonds": 0}, "structure_from_the_learned_potentials": {"cell_angstrom": [10.5, 10.5, 31.0], "elements": "O O O O O O O O O Si O O Si Si O Si Si Si O O O O O O O Si O O O O O Si O O O O O O O O O O Si Si Si O Si O O O Si O O O Si Si O O Si Si Si O Si O Si Si O O Si O Si Si O Hf O O Hf Hf Hf O O Hf Hf O O O O Hf O O O O Hf Hf Hf Hf Hf O O O O Hf Hf O O O Hf O Hf O O O Hf Hf O O Hf O O Hf O Hf O O O Hf Hf O O O O O O Hf O O O O O O O O O O O O Mo O O O O O O Mo O O O O O O O O Te O Mo O O Mo Te Mo O O O Mo", "tags": "011011101101010001010010001001110010000111001101111111010001000001001111211122121221111211221111112221122222122211212222221212211111221222121111111111111111111111111111111111", "positions_angstrom": [[2.528, 2.356, 8.012], [2.825, 5.66, 13.055], [10.302, 0.086, 10.939], [9.384, 2.866, 5.739], [1.63, 10.012, 9.366], [2.487, 0.256, 11.676], [9.348, 9.36, 13.31], [5.701, 1.542, 8.397], [4.37, 1.908, 10.663], [2.493, 8.663, 9.601], [9.777, 0.232, 6.008], [2.417, 8.001, 11.079], [1.121, 2.605, 8.786], [9.46, 0.346, 13.956], [4.651, 5.591, 5.469], [5.046, 5.304, 8.623], [5.757, 1.38, 6.784], [9.524, 9.464, 10.049], [10.267, 6.33, 7.824], [8.419, 1.282, 13.103], [6.161, 8.542, 8.126], [0.676, 4.146, 8.629], [4.304, 8.155, 13.207], [8.3, 8.687, 6.457], [2.06, 7.514, 8.61], [2.782, 2.344, 6.393], [2.906, 0.895, 15.366], [6.246, 7.569, 5.684], [6.214, 5.723, 7.591], [8.142, 9.412, 10.888], [10.2, 7.978, 10.258], [9.634, 6.68, 11.023], [2.756, 3.814, 5.705], [6.211, 10.37, 6.31], [6.986, 2.156, 10.804], [10.495, 1.789, 7.944], [9.468, 9.701, 8.463], [2.093, 6.323, 6.3], [4.251, 1.66, 6.171], [3.966, 9.134, 9.192], [1.284, 2.079, 10.272], [5.692, 8.571, 10.927], [6.706, 8.83, 6.63], [8.045, 3.649, 6.325], [1.365, 1.736, 18.555], [6.198, 5.463, 13.478], [3.29, 5.213, 6.288], [6.808, 8.94, 13.18], [0.512, 0.883, 13.878], [4.854, 6.628, 9.527], [3.816, 1.161, 11.979], [5.516, 3.993, 9.48], [4.929, 0.124, 12.508], [8.475, 7.146, 12.056], [1.117, 7.121, 7.338], [7.49, 2.422, 12.36], [1.428, 1.684, 5.744], [7.371, 4.934, 5.497], [9.78, 4.975, 8.59], [1.314, 0.504, 10.612], [6.162, 5.963, 5.986], [6.855, 2.518, 6.349], [9.676, 9.382, 6.892], [8.59, 4.231, 7.765], [10.389, 1.69, 6.312], [5.257, 8.203, 9.42], [3.717, 4.89, 7.818], [0.492, 8.458, 6.647], [5.385, 9.074, 12.436], [9.187, 5.486, 10.013], [5.672, 2.4, 9.811], [8.18, 8.722, 12.383], [3.508, 9.127, 25.531], [4.734, 4.925, 17.83], [8.756, 8.475, 19.974], [3.46, 6.429, 18.27], [1.759, 2.727, 25.101], [1.76, 7.976, 25.098], [0.06, 4.472, 20.158], [7.011, 6.686, 25.467], [3.569, 2.793, 21.345], [3.508, 5.312, 24.0], [5.259, 7.975, 25.099], [4.726, 2.85, 15.372], [6.985, 5.564, 21.875], [3.5, 5.688, 21.886], [6.934, 8.068, 21.61], [0.013, 0.062, 24.0], [0.1, 5.581, 21.9], [1.844, 8.573, 19.917], [0.007, 3.877, 25.524], [5.258, 9.442, 23.711], [1.808, 1.882, 21.438], [5.174, 1.69, 21.43], [5.196, 6.808, 21.348], [0.013, 9.523, 20.203], [7.208, 4.5, 20.123], [1.497, 0.606, 19.794], [0.01, 6.688, 25.467], [3.511, 1.437, 25.473], [1.76, 4.191, 23.709], [6.966, 9.513, 20.146], [3.621, 9.483, 20.241], [8.762, 9.446, 23.707], [1.762, 1.464, 23.519], [8.763, 6.717, 23.513], [8.759, 2.725, 25.094], [0.01, 9.129, 25.525], [8.783, 1.682, 21.314], [7.006, 3.875, 25.52], [5.256, 1.463, 23.513], [7.01, 1.436, 25.464], [8.775, 7.085, 21.475], [1.862, 6.979, 21.417], [5.259, 6.714, 23.515], [0.071, 8.094, 21.67], [5.258, 2.726, 25.094], [8.759, 4.194, 23.706], [8.765, 1.466, 23.511], [0.009, 5.311, 23.999], [1.762, 6.713, 23.516], [7.01, 0.059, 23.998], [10.434, 0.316, 21.837], [3.509, 3.878, 25.527], [5.336, 5.286, 15.996], [7.008, 5.311, 23.999], [3.509, 0.06, 24.004], [10.467, 2.882, 21.568], [6.91, 2.789, 21.165], [1.486, 7.918, 13.859], [3.608, 8.153, 21.698], [3.399, 0.299, 21.82], [1.762, 9.44, 23.707], [8.761, 7.978, 25.095], [7.101, 0.293, 21.813], [3.509, 6.686, 25.471], [0.01, 1.436, 25.471], [5.257, 4.192, 23.704], [10.26, 9.653, 18.029], [7.01, 9.127, 25.524], [8.815, 0.479, 19.734], [5.295, 0.43, 16.789], [8.828, 5.698, 20.03], [7.569, 9.706, 17.905], [7.875, 1.789, 17.451], [10.206, 4.647, 14.569], [10.144, 4.428, 12.9], [9.094, 0.189, 15.562], [5.231, 0.381, 19.931], [0.152, 4.797, 18.071], [8.545, 3.726, 12.316], [1.325, 6.787, 16.557], [4.854, 2.89, 18.054], [2.671, 7.335, 12.822], [6.225, 2.792, 13.26], [3.24, 2.249, 13.041], [5.474, 5.452, 19.743], [5.249, 8.344, 19.794], [0.0, 1.71, 17.683], [0.252, 5.965, 11.982], [8.904, 3.235, 19.499], [7.104, 4.438, 18.036], [1.909, 2.133, 14.42], [0.804, 3.215, 12.595], [8.94, 0.172, 17.435], [2.797, 4.321, 17.077], [1.501, 3.023, 19.555], [6.082, 4.239, 14.635], [8.702, 3.509, 17.439], [1.801, 5.695, 17.741], [7.656, 3.938, 15.327], [1.493, 5.895, 19.762], [2.722, 1.383, 17.792], [4.267, 1.748, 16.734]]}, "structure_after_r2SCAN": {"cell_angstrom": [10.5, 10.5, 31.0], "elements": "O O O O O O O O O Si O O Si Si O Si Si Si O O O O O O O Si O O O O O Si O O O O O O O O O O Si Si Si O Si O O O Si O O O Si Si O O Si Si Si O Si O Si Si O O Si O Si Si O Hf O O Hf Hf Hf O O Hf Hf O O O O Hf O O O O Hf Hf Hf Hf Hf O O O O Hf Hf O O O Hf O Hf O O O Hf Hf O O Hf O O Hf O Hf O O O Hf Hf O O O O O O Hf O O O O O O O O O O O O Mo O O O O O O Mo O O O O O O O O Te O Mo O O Mo Te Mo O O O Mo", "tags": "011011101101010001010010001001110010000111001101111111010001000001001111211122121221111211221111112221122222122211212222221212211111221222121111111111111111111111111111111111", "positions_angstrom": [[2.528, 2.356, 8.012], [2.675, 5.782, 13.16], [10.301, 0.071, 10.934], [9.384, 2.866, 5.739], [1.625, 10.019, 9.349], [2.488, 0.253, 11.662], [9.313, 9.362, 13.24], [5.701, 1.542, 8.397], [4.353, 1.918, 10.628], [2.49, 8.675, 9.586], [9.777, 0.232, 6.008], [2.421, 8.012, 11.061], [1.121, 2.605, 8.786], [9.408, 0.358, 13.865], [4.651, 5.591, 5.469], [5.046, 5.304, 8.623], [5.757, 1.38, 6.784], [9.504, 9.461, 10.047], [10.267, 6.33, 7.824], [8.378, 1.292, 13.003], [6.161, 8.542, 8.126], [0.676, 4.146, 8.629], [4.27, 8.219, 13.228], [8.3, 8.687, 6.457], [2.06, 7.514, 8.61], [2.782, 2.344, 6.393], [2.886, 0.887, 15.172], [6.246, 7.569, 5.684], [6.214, 5.723, 7.591], [8.099, 9.44, 10.845], [10.161, 7.97, 10.272], [9.565, 6.683, 11.036], [2.756, 3.814, 5.705], [6.211, 10.37, 6.31], [6.98, 2.17, 10.761], [10.495, 1.789, 7.944], [9.468, 9.701, 8.463], [2.093, 6.323, 6.3], [4.251, 1.66, 6.171], [3.957, 9.138, 9.148], [1.271, 2.071, 10.266], [5.64, 8.611, 10.929], [6.706, 8.83, 6.63], [8.045, 3.649, 6.325], [1.159, 1.88, 18.374], [5.97, 5.456, 13.255], [3.29, 5.213, 6.288], [6.772, 8.983, 13.17], [0.457, 0.891, 13.785], [4.861, 6.633, 9.524], [3.794, 1.204, 11.96], [5.511, 3.998, 9.47], [4.912, 0.181, 12.504], [8.352, 7.161, 11.996], [1.117, 7.121, 7.338], [7.436, 2.446, 12.324], [1.428, 1.684, 5.744], [7.371, 4.934, 5.497], [9.78, 4.975, 8.59], [1.308, 0.497, 10.606], [6.162, 5.963, 5.986], [6.855, 2.518, 6.349], [9.676, 9.382, 6.892], [8.59, 4.231, 7.765], [10.389, 1.69, 6.312], [5.246, 8.214, 9.419], [3.717, 4.89, 7.818], [0.492, 8.458, 6.647], [5.346, 9.129, 12.442], [9.19, 5.471, 10.017], [5.66, 2.408, 9.797], [8.118, 8.743, 12.34], [3.32, 9.303, 25.336], [4.553, 5.043, 17.664], [8.574, 8.64, 19.806], [3.305, 6.543, 18.094], [1.571, 2.902, 24.906], [1.572, 8.152, 24.903], [-0.133, 4.642, 19.95], [6.823, 6.862, 25.272], [3.378, 2.953, 21.136], [3.32, 5.488, 23.805], [5.072, 8.151, 24.904], [4.616, 2.911, 15.262], [6.808, 5.725, 21.679], [3.317, 5.856, 21.688], [6.746, 8.228, 21.426], [-0.175, 0.238, 23.805], [-0.095, 5.75, 21.693], [1.661, 8.718, 19.73], [-0.181, 4.053, 25.329], [5.07, 9.618, 23.516], [1.62, 2.043, 21.25], [4.98, 1.851, 21.235], [5.009, 6.965, 21.152], [-0.168, 9.672, 20.028], [7.019, 4.656, 19.948], [1.323, 0.755, 19.598], [-0.178, 6.864, 25.272], [3.323, 1.613, 25.278], [1.572, 4.367, 23.514], [6.773, 9.656, 19.966], [3.435, 9.632, 20.055], [8.574, 9.622, 23.512], [1.574, 1.64, 23.324], [8.575, 6.893, 23.318], [8.571, 2.9, 24.898], [-0.178, 9.305, 25.33], [8.6, 1.845, 21.123], [6.819, 4.051, 25.325], [5.068, 1.639, 23.318], [6.823, 1.612, 25.269], [8.594, 7.238, 21.28], [1.676, 7.138, 21.225], [5.071, 6.89, 23.32], [-0.112, 8.261, 21.492], [5.07, 2.901, 24.899], [8.571, 4.37, 23.511], [8.577, 1.642, 23.316], [-0.179, 5.487, 23.804], [1.574, 6.889, 23.32], [6.822, 0.235, 23.803], [10.255, 0.49, 21.641], [3.322, 4.054, 25.331], [5.163, 5.382, 15.806], [6.821, 5.487, 23.803], [3.322, 0.236, 23.809], [10.277, 3.053, 21.365], [6.718, 2.949, 20.983], [1.424, 8.131, 13.811], [3.428, 8.32, 21.509], [3.209, 0.468, 21.626], [1.574, 9.616, 23.512], [8.573, 8.154, 24.9], [6.932, 0.457, 21.612], [3.321, 6.862, 25.275], [-0.178, 1.612, 25.275], [5.069, 4.368, 23.509], [10.097, 9.774, 17.865], [6.822, 9.303, 25.329], [8.656, 0.648, 19.529], [5.098, 0.498, 16.789], [8.634, 5.859, 19.818], [7.392, 9.85, 17.75], [7.675, 1.932, 17.211], [10.206, 4.501, 14.608], [10.08, 4.433, 12.927], [8.971, 0.256, 15.441], [5.048, 0.522, 19.756], [-0.002, 4.983, 17.863], [8.474, 3.764, 12.331], [1.2, 6.942, 16.368], [4.656, 2.992, 17.983], [2.614, 7.45, 12.847], [6.151, 2.781, 13.2], [3.154, 2.325, 12.943], [5.29, 5.59, 19.565], [5.066, 8.483, 19.598], [-0.212, 1.836, 17.52], [0.138, 6.021, 12.073], [8.697, 3.391, 19.297], [6.87, 4.557, 17.847], [1.84, 2.14, 14.337], [0.735, 3.255, 12.506], [8.776, 0.302, 17.307], [2.653, 4.443, 16.885], [1.305, 3.176, 19.348], [5.915, 4.313, 14.493], [8.452, 3.647, 17.241], [1.641, 5.826, 17.542], [7.521, 4.114, 15.177], [1.325, 6.034, 19.572], [2.476, 1.548, 17.534], [4.124, 1.85, 16.65]]}, "run_times": ["melt and quench of 2 cells with the learned potential PET-MAD, 64 runs (174 atoms): 2,649 to 7,517 s each on 4 vCPUs (AMD EPYC, Intel Xeon).", "r²SCAN relaxation, 128 runs (174 atoms): 119 to 996 s each on 16 vCPUs (AMD EPYC, Intel Xeon).", "HSE06 single point, 4 runs (174 atoms): 611 to 1,104 s each on 16 vCPUs (AMD EPYC, Intel Xeon)."]}